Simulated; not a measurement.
{"formula": "BaCaMn2O5", "space_group": "P4/mmm", "property": "band gap", "method": {"name": "HSE06, without phonons or spin–orbit coupling", "program": "dft", "known_error": "In our tests on 44 magnetic insulators of 3d metals, HSE06 missed the measured gap, mostly an edge of absorption, by 0.7 eV on average, and was usually too wide."}, "notes": ["Whether the gap is direct is judged in the zone of the magnetic cell, which is twice as large as the crystal's primitive cell and folds its bands.", "Excitations within a partly filled d shell can absorb light far below this gap.", "The remaining notes are on the crystal's structure and ground state.", "r²SCAN+U can choose the wrong magnetic order, or give one to a crystal that really has none."], "caution": "The crystal's structure or ground state is in some doubt; see the notes after the results.", "structure": {"cell": {"a": 3.833, "c": 7.633}, "sites": [["Ba", "1a", 0, 0, 0], ["Ca", "1b", 0, 0, 0.5], ["Mn", "2h", 0.5, 0.5, 0.267], ["O", "1c", 0.5, 0.5, 0], ["O", "4i", 0, 0.5, 0.3009]], "relaxed_in": "r²SCAN+U (U = 1.7 eV on Mn)", "starting_structure": "a calculated one from the Alexandria database"}, "values": {"band_gap_eV": 2.96, "gap_type": "indirect", "least_direct_gap_eV": 3.09, "sizes_of_the_largest_moments_within_atomic_spheres_μB": {"Mn": 3.18}}, "ground_state": {"method": "r²SCAN+U", "program": "dft", "energy_above_hull_meV_per_atom": 8, "band_gap_eV": 1.6, "magnetic_order": "antiferromagnetic"}, "notes_on_the_results": {"notes": ["The remaining notes are on the crystal's structure and ground state.", "In rougher runs, whose k-points may differ, another magnetic order lies only 2.9 meV per Mn above the one that is given, and has a gap in r²SCAN+U that is about 1.3 eV narrower."]}, "run_times": {"this_property": ["HSE06 single point (18 atoms, 32 k-points, spin-polarised): 24 s on 16 vCPUs (AMD EPYC)."]}}